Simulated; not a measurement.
{"formula": "Ba2CeNpO6", "space_group": "Fm-3m", "property": "magnetic ground state among collinear orders", "method": {"name": "r²SCAN", "program": "dft", "known_error": "On compounds of Ce, Yb and the actinides in our tests, it told rightly whether a magnet has a net moment or is an antiferromagnet in 29 of 41, and gave moments to 30 of 43 that have no magnetic order."}, "notes": ["The moments are spins alone, and a site's is that within a sphere whose radius is about 0.4 of its atom's shortest bond.", "A partly filled 5f shell has several states in r²SCAN, and a calculation can end in one that is up to 0.1 eV per atom above the lowest, with another gap and another ranking of the magnetic orders.", "The moments on neptunium are the spins alone, without the orbital moment, which opposes the spin and is usually as large or larger. The real moments on neptunium, and their order, may be quite different, or they may vanish.", "r²SCAN puts the filled 5f levels of neptunium too high and the empty ones too low, so the real gap may be much wider than r²SCAN's, as it was by 1.5 to 2 eV in our tests of three dioxides."], "caution": "Some of these results are doubtful; see the notes after them.", "values": {"magnetic_order": "ferromagnetic", "kind_of_order_is_decided_in_this_method": true, "net_moment_μB_per_formula_unit": 3.0, "magnetisation_T": 0.2, "site_moments_μB": {"Ce": 0.09, "Np": 2.5}, "list_of_orders": [{"order": "parallel spins", "energy_meV_per_magnetic_atom": 0}, {"order": "spins opposed in 2/3 of the Np–Np pairs at 6.28 Å", "energy_meV_per_magnetic_atom": 1.1}, {"order": "spins opposed in half of the Np–Np pairs at 6.28 Å", "energy_meV_per_magnetic_atom": 2.7}, {"order": "no moments", "energy_meV_per_magnetic_atom": 1658}]}, "structure": {"cell": {"a": 8.876}, "sites": [["Ba", "8c", 0.25, 0.25, 0.25], ["Ce", "4a", 0, 0, 0], ["Np", "4b", 0.5, 0.5, 0.5], ["O", "24e", 0.2515, 0, 0]], "relaxed_in": "r²SCAN", "starting_structure": "a guess, made by putting other elements into another crystal's structure, and relaxing or resizing it with learned potentials"}, "ground_state": {"method": "r²SCAN", "program": "dft", "energy_above_hull_meV_per_atom": null}, "notes_on_the_results": {"notes": ["By their coarse meshes of k-points, the list's energies can be several meV off.", "This is the lowest state found from four collinear starts. The list's distances and energies, per Np, are from rougher runs with fewer k-points, on the structure relaxed from parallel spins. With the two compared states relaxed and with the full k-points, the best other state lies 1.6 meV per Np higher. In the list, the state at +1658 is a metal.", "The f electrons can settle in several states here, and a plain start needn't reach the lowest. So after a first relaxation and search of the magnetic orders, the DFT code searched for it, on coarse settings and with no symmetry imposed. The r²SCAN structure and order were then found again, starting from that search's orbitals. A lower state may still exist, as in a larger cell. The starts and orders that this record tells of are the second search's. Each search of the orbitals was also tried with a negligible U, of 10⁻⁶ eV, which can change where it ends. The crystal isn't compared with competing phases, since their orbitals weren't searched in that way. The ground state wasn't run with spin–orbit coupling, since such a run can't be started from chosen orbitals here."]}}